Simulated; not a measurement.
{"formula": "Ba4PdAu", "space_group": "P4/mmm", "property": "orbital make-up of the electronic states", "method": {"name": "r²SCAN, with Löwdin's projections of the states", "program": "our DFT code", "known_error": "In our tests on 61 crystals, our DFT code and VASP agreed within 0.05 eV on a centre and 1 point on a share nine times in ten, but another choice of orbitals often changes a share by 10 to 60% of itself, and typically moves a centre by 0.1 eV, or by 0.3 for an early metal's d and 0.7 for a metal's p."}, "notes": ["Our DFT code projects the states on free atoms' orbitals, made orthogonal by Löwdin's method, and our own script averages over energy, so counts and shares are approximate.", "A shell's centre is the mean energy of the middle 80% of its filled states, over all its element's atoms, and its marks are the means around their 10% and 90% points. Its count includes its share of the bonds, so a formally empty shell has one too.", "Energies are from the Fermi level, and states are counted down to −12 eV, or −17 for Ba 5p. A shell may have gaps between its marks, so its centre is a mean and needn't be a level. Weight in a distant band can pull a mark far out, and the centre too.", "Densities of states are of both spins, and are converged to about 5%, except beside narrow peaks and in dips. Those at the Fermi level are averaged over about 0.1 eV, so beside a steep edge they take in its tail.", "The rest of the states lies in shells that aren't named, such as most elements' outer s, or in no orbital, as between the atoms. Most metals' empty p shells aren't projected on, so their neighbours' counts and shares take in part of that weight.", "The empty d shell of Ba is projected on for the shares, and not for the counts.", "The d shell of Ba is wide enough to take in part of the neighbours' states, so its weight at the Fermi level can be too high.", "These states are calculated without spin–orbit coupling, which would split Au 5d and Ba 5p."], "caution": "The crystal's structure or ground state is in some doubt; see the notes after the results.", "values": {"filled_shells": {"Ba 5p": {"electrons_per_atom": 6.0, "centre_eV": -14.62, "lower_mark_eV": -15.0, "upper_mark_eV": -14.3}, "Pd 4d": {"electrons_per_atom": 9.7, "centre_eV": -2.9, "lower_mark_eV": -3.0, "upper_mark_eV": -2.8}, "Au 5d": {"electrons_per_atom": 9.8, "centre_eV": -4.84, "lower_mark_eV": -4.9, "upper_mark_eV": -4.8}}, "states_at_the_fermi_level_per_eV_per_atom": 0.63, "mean_states_per_eV_per_atom_in_ranges_from_the_fermi_level": {"−1.5 to 0 eV": 0.56, "−0.3 to 0 eV": 0.42, "0 to 0.3 eV": 1.05, "0 to 1.5 eV": 1.34}, "shares_at_the_fermi_level_percent": {"Ba 5d": 80, "Pd 4d": 1, "Au 5d": 1, "the rest": 18}, "states_at_the_fermi_level_per_eV_per_atom_of_its_element": {"Ba 5d": 0.76, "Pd 4d": 0.053, "Au 5d": 0.02}}, "structure": {"cell": {"a": 5.549, "c": 7.833}, "sites": [["Ba", "4i", 0, 0.5, 0.2454], ["Pd", "1a", 0, 0, 0], ["Au", "1d", 0.5, 0.5, 0.5]], "relaxed_in": "r²SCAN", "starting_structure": "a calculated one from the Alexandria database"}, "ground_state": {"method": "r²SCAN", "program": "our DFT code", "energy_above_hull_meV_per_atom": 31, "magnetic_order": "none"}, "notes_on_the_results": {"notes": ["Within 1.5 eV of the Fermi level the density of states, per eV and atom and averaged over about 0.1 eV, is highest (1.74) at +1.05 eV. Unaveraged, it is under 0.002, as in a gap or a very light band, from about −1.99 to −1.44 eV.", "The remaining notes are on the crystal's structure and ground state.", "Another structure of this formula, one from Alexandria in space group C2/c, lies 7 meV per atom below the crystal."]}, "run_times": {"this_property": ["Our DFT code, r²SCAN single point with density of states, 2 runs (6 atoms, 245 k-points, 1,296-point k-mesh for the density of states): 88 s to 2.0 min each on 4 vCPUs (Intel Xeon).", "Of these, the runs added for the analysis of the shells (methods run: r²SCAN) used 8.1 vCPU-minutes.", "Of these, the runs added for the analysis of the Fermi level (methods run: r²SCAN) used 5.9 vCPU-minutes.", "A calculation may also rest on runs that weren't added for it."]}}